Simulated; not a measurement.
{"material": "amorphous Hf₃₃Al₃₀Y₂₄Ta₁₃ oxide", "nominal_atomic_percent": {"Al": 10.73, "Hf": 11.81, "O": 64.22, "Ta": 4.65, "Y": 8.59}, "how_its_cells_were_made": "The learned potential PET-MAD-S 1.6 cooled 6 melts of about 100 atoms (starting temperature 4300 to 4500 K) at 94 to 99 K/ps, with its pressure corrected to DFT's, to 45% of their starting temperature, and then to 300 K in a few ps. VASP, in r²SCAN+rVV10 without spin, then relaxed each glass's atoms and volume at 0 K. Springs kept the hot anions from pairing. So fast a quench leaves more disorder than a real glass has, and the composition may really crystallise or unmix.", "cell": "Number 4 of 6. One cell's values scatter about the glass's.", "atoms_in_the_cell": {"Al": 11, "Hf": 11, "O": 63, "Ta": 5, "Y": 8}, "structure": {"method": "A learned potential's quench, last relaxed in r²SCAN+rVV10 by our DFT code.", "cubic_cell_side_angstrom": 10.643, "positions_angstrom": {"Al": [[2.69, 7.29, 0.59], [0.63, 9.02, 5.78], [2.99, 0.12, 6.61], [6.23, 4.62, 5.08], [1.82, 4.11, 1.01], [8.24, 8.12, 6.49], [1.43, 7.05, 3.68], [2.4, 4.07, 3.87], [0.09, 7.6, 0.97], [9.69, 10.31, 0.39], [4.81, 5.43, 2.79]], "Hf": [[9.87, 7.19, 8.87], [8.89, 8.37, 3.33], [2.41, 8.18, 8.49], [6.03, 10.41, 6.8], [8.89, 0.35, 8.36], [6.88, 2.0, 10.14], [4.44, 2.25, 1.56], [5.64, 8.06, 1.96], [8.93, 0.64, 4.93], [4.66, 7.55, 5.62], [0.88, 2.14, 6.08]], "O": [[10.31, 6.87, 3.65], [1.74, 9.54, 7.11], [10.07, 8.07, 6.73], [6.29, 1.26, 1.54], [2.06, 0.65, 5.17], [2.46, 3.39, 5.52], [3.8, 7.22, 9.69], [8.45, 3.35, 0.25], [4.61, 1.48, 3.5], [6.26, 8.37, 6.6], [4.2, 9.62, 5.65], [5.74, 5.9, 6.2], [5.23, 6.16, 1.26], [4.66, 7.04, 3.63], [7.9, 4.43, 5.63], [2.63, 5.54, 0.58], [2.35, 1.62, 7.62], [9.82, 8.98, 1.59], [6.77, 0.99, 5.31], [1.04, 6.7, 8.16], [7.71, 9.86, 3.72], [2.32, 5.75, 4.4], [5.52, 3.24, 8.45], [9.66, 9.37, 9.42], [3.67, 8.64, 1.29], [9.91, 1.04, 6.7], [8.29, 0.6, 10.52], [10.63, 4.77, 5.36], [0.21, 0.81, 1.06], [0.46, 3.54, 7.65], [10.1, 9.66, 4.58], [3.21, 4.37, 8.04], [3.8, 4.0, 2.78], [9.31, 5.16, 8.63], [1.51, 7.32, 1.98], [1.85, 8.48, 4.56], [8.21, 7.14, 4.96], [0.45, 3.58, 0.05], [4.87, 1.15, 10.18], [4.52, 1.07, 6.9], [7.51, 7.39, 2.2], [1.22, 7.9, 10.27], [6.85, 0.54, 8.45], [9.0, 4.59, 2.83], [3.28, 7.13, 6.92], [5.14, 3.43, 5.7], [1.24, 3.66, 2.61], [6.41, 5.71, 9.57], [3.01, 3.02, 0.28], [4.61, 9.48, 8.51], [6.33, 4.83, 3.37], [5.33, 9.69, 3.11], [5.76, 3.54, 0.57], [2.51, 9.99, 9.7], [3.29, 0.53, 1.35], [9.52, 6.63, 0.18], [8.0, 7.28, 8.04], [5.94, 8.98, 0.13], [8.15, 1.62, 3.24], [8.16, 9.92, 6.64], [10.4, 1.99, 4.38], [8.21, 2.67, 8.49], [10.42, 1.48, 9.16]], "Ta": [[4.12, 2.93, 7.16], [9.92, 3.4, 9.17], [4.26, 10.04, 10.46], [6.39, 0.7, 3.37], [9.17, 5.39, 4.5]], "Y": [[3.15, 10.22, 3.51], [5.98, 7.76, 8.92], [7.28, 4.74, 7.83], [1.72, 1.35, 10.12], [7.49, 5.21, 1.11], [1.77, 5.33, 6.69], [9.89, 2.56, 2.17], [4.37, 4.84, 9.96]]}}, "density": {"method": "The volume that VASP's r²SCAN+rVV10 gave after the learned potential's quench.", "known_error": "It was 4% from the measured density (root mean square) in 45 oxide glasses and dense films.", "g_per_cm3": 6.73}, "thermal_conductivity": {"method": "Calculated by the harmonic theory of Allen and Feldman, in r²SCAN+rVV10 without spin, by our plane-wave PAW DFT code. That relaxed the cell's atoms again at its volume, to 0.003 eV/Å, and found its force constants by perturbation theory, at 500 eV and Γ. They were interpolated to 4×4×4 wavevectors, with the long-ranged forces of the Born charges. A mode's diffusivity sums its couplings to the others by the heat flux, and we gave that sum's delta function a Gaussian's standard deviation of 1.2 meV, which is four spacings of the lower half of the modes. The modes have Bose–Einstein statistics, and the structure is frozen at every temperature. Anharmonicity, the long free paths of sound waves, any electrons' heat and a film's interfaces are left out.", "known_error": "It usually reads low, and it failed its check on films. For about 55 bulk oxide glasses at room temperature, it gave a median 0.8 of the measured value, and 0.65 to 1.1 for eight in ten. About a quarter of those were measured as diffusivities, which we multiplied by our own heat capacities. For 19 oxide and nitride films the median was 0.8 too, but that range was 0.5 to 1.6, and it predicted the changes between one laboratory's films no better than assuming none. In–Zn and In–Ga–Zn oxides read 0.45 to 0.75, and no oxide of Hf or Zr could be checked. Other temperatures are nearly unchecked, and the cold values can be much lower still, as Si₃N₄'s was at 100 K.", "at_300_k_w_per_m_k": 0.838, "along_x_y_and_z_at_300_k_w_per_m_k": [0.883, 0.83, 0.801], "by_temperature_w_per_m_k": {"100 K": 0.395, "150 K": 0.558, "200 K": 0.681, "250 K": 0.772, "300 K": 0.838, "400 K": 0.922, "500 K": 0.969, "600 K": 0.998}}, "dielectric_response": {"method": "Perturbation theory in r²SCAN+rVV10 by our DFT code, on a shifted 2×2×2 mesh, with the ions' part from the harmonic modes at Γ. One soft mode can dominate that part in a cell.", "known_error": "These weren't themselves checked against measurements. In 356 oxide cells both constants were a median 2% above those of a method in VASP, whose static constant erred by about 25% against measured oxides. That one was 1.6 to 1.8 times too high for five of nine films with much La or Zr, and only 0.4 to 0.6 of the four highest measured constants, those of Nb₂O₅, SrTa₂O₆, LaLuO₃ and a bismuth borate.", "electronic_dielectric_constant": 3.85, "static_dielectric_constant": 16.0, "mean_born_charges_e": {"Al": 2.89, "Hf": 4.81, "O": -2.27, "Ta": 5.4, "Y": 3.92}}, "run_times": ["r²SCAN+rVV10 relaxation, perturbation theory with a field and Allen–Feldman sums in our DFT code (98 atoms): 589 s on 16 vCPUs (AMD EPYC)."]}